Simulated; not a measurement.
{"formula": "La2Zr2O5Se2", "space_group": "I4/mmm", "property": "dielectric response", "method": {"name": "r²SCAN perturbation theory, at 0 K", "program": "dft", "known_error": "In our tests against measurements, in r²SCAN, electronic permittivities over 5, in transition metals' compounds, were typically 16% too high (12 crystals), and static ones under 20 in those compounds were 13% off (10, mostly measured at room temperature)."}, "notes": ["The indices and the reflectance, at normal incidence, hold well below the gap and above the vibrations, and the polarisability is by Clausius and Mossotti's relation. A single permittivity is a mean over directions, and the single index and the reflectance follow from the mean electronic permittivity. The principal indices are listed lowest first, and the birefringence is their spread.", "Tensors have x along a and y in the plane of a and b, and a Born tensor is that of the atom at its site's listed position, with a row for each direction of the field. An element's sites are numbered in the structure's order.", "The listed frequencies are harmonic, at Γ and transverse, with each degenerate set given once. Stability away from Γ wasn't calculated.", "The remaining notes are on the crystal's structure and ground state.", "The gap in r²SCAN is typically 20 to 30% too narrow, by our tests."], "caution": "Some of these results are doubtful; see the notes after them.", "values": {"static_permittivity": 17.7, "electronic_permittivity": 5.37, "ionic_permittivity": 12.3, "refractive_index": 2.32, "principal_refractive_indices": [2.254, 2.347, 2.347], "birefringence": 0.093, "reflectance_below_the_gap": 0.158, "electronic_polarisability_Å3_per_formula_unit": 29.3, "static_permittivity_tensor": [[19.0, 0, 0], [0, 19.0, 0], [0, 0, 15.0]], "electronic_permittivity_tensor": [[5.51, 0, 0], [0, 5.51, 0], [0, 0, 5.08]], "born_charges_e": [{"site": "La", "mean": 3.86, "tensor": [[4.26, 0, 0], [0, 4.26, 0], [0, 0, 3.07]]}, {"site": "Zr", "mean": 5.86, "tensor": [[5.35, 0, 0], [0, 5.35, 0], [0, 0, 6.87]]}, {"site": "O1", "mean": -3.19, "tensor": [[-0.92, 0, 0], [0, -0.92, 0], [0, 0, -7.74]]}, {"site": "O2", "mean": -2.89, "tensor": [[-2.07, 0, 0], [0, -4.5, 0], [0, 0, -2.09]]}, {"site": "Se", "mean": -2.35, "tensor": [[-2.59, 0, 0], [0, -2.59, 0], [0, 0, -1.89]]}], "infrared_active_frequencies_cm-1": [115, 134, 162, 171, 188, 254, 393, 478, 828], "permittivity_that_each_adds": [0.11, 1.29, 2.42, 0.68, 0.02, 5.33, 0.92, 1.11, 0.44], "other_optical_frequencies_cm-1": [49, 105, 127, 169, 173, 252, 279, 285, 290, 478, 500], "highest_polar_longitudinal_frequency_cm-1": 944}, "structure": {"cell": {"a": 4.078, "c": 24.887}, "sites": [["La", "4e", 0, 0, 0.3352], ["Zr", "4e", 0, 0, 0.0783], ["O", "2a", 0, 0, 0], ["O", "8g", 0, 0.5, 0.0995], ["Se", "4e", 0, 0, 0.2041]], "relaxed_in": "r²SCAN", "starting_structure": "a calculated one from the Alexandria database"}, "ground_state": {"method": "r²SCAN", "program": "dft", "energy_above_hull_meV_per_atom": 15, "magnetic_order": "none"}, "notes_on_the_results": {"notes": ["The k-mesh may be coarse for the vibrations. It wasn't refined further, since a small error in their forces would change the static permittivity by under 4%.", "Of the 12.3 that the ions add to the mean permittivity, 5.33 comes from the vibration at 254 cm⁻¹ (kinetic energy 81% O and 19% Zr), 2.42 from that at 162 cm⁻¹ (51% Se and 45% La) and 1.29 from that at 134 cm⁻¹ (60% Se and 38% Zr). The lowest vibration that adds 0.1 or more is at 115 cm⁻¹ (46% Zr, 26% Se, 16% O and 13% La), and adds 0.11. The polar vibrations' mean frequency, weighted by what each adds and taken over inverse squares, is 206 cm⁻¹.", "The lowest optical vibration's kinetic energy is 47% La, 26% Zr and 17% Se, and the highest one's 94% O.", "The structure's symmetry forbids piezoelectricity."]}, "run_times": {"this_property": ["r²SCAN DFPT Γ-point phonons, permittivity and Born charges with their ground state (11 atoms, 100 k-points, further k-points of its own for the field's response): 69 s on 16 vCPUs (Intel Xeon)."]}}